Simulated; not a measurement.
{"formula": "ZrTe", "space_group": "P-6m2", "property": "dilute substitutional solute", "of": {"solute": "As"}, "method": {"name": "r²SCAN supercell, relaxed in a fixed cell and corrected for its strain", "program": "dft", "known_error": "In pure non-magnetic metals, plain r²SCAN missed 22 measured heats of solution by 0.13 eV on average and up to 0.5, 32 changes of volume by 0.6 Å³ and up to 3.8, with transition metals' the worst, and 18 bindings with a vacancy by 0.07 eV and up to 0.2, and all three heats at saturation were 0.3 to 0.7 eV too high; no compound was checked."}, "notes": ["One atom of As took the place of one of Te or Zr in a supercell of 54 atoms that repeats every 11.4 Å, and the atoms were relaxed in the fixed cell. Each of two unlike sites was calculated.", "The values leave out spin–orbit coupling."], "caution": "Some of these results are doubtful; see the notes after them.", "structure": {"cell": {"a": 3.806, "c": 3.869}, "sites": [["Zr", "1a", 0, 0, 0], ["Te", "1d", "1/3", "2/3", 0.5]], "relaxed_in": "r²SCAN", "starting_structure": "a measured one from the Crystallography Open Database"}, "values": {"replaces": "Te", "heat_of_solution_from_its_element_eV": -2.15, "chemical_potential_of_the_replaced_atom_for_that_heat_from_its_element_eV": -1.75, "heat_of_solution_at_saturation_eV": 0.21, "change_of_volume_Å3_per_solute_atom": -7.6}, "ground_state": {"method": "r²SCAN", "program": "dft", "energy_above_hull_meV_per_atom": 0, "magnetic_order": "none"}, "notes_on_the_results": {"notes": ["Its heat of solution on Te is −2.15 eV, counted from black As (space group Cmce, not its usual form), so dissolving it gives off heat. That is for the growth of the host that favours the solute most, with a chemical potential, counted from the element at 0 K, of −1.75 eV for Te, in equilibrium with solid Zr₅Te₄ from the Materials Project. The heat would be 2.38 eV on Zr, in the growth that favours each. So those differences needn't be site preferences. The As prefers the site of Te to that of Zr by 4.94 eV where the host is grown poorest in Te, and the site of Te to that of Zr by 4.12 eV where it is poorest in Zr. At saturation the heat on Te is 0.21 eV, with chemical potentials, counted from the elements at 0 K, of −1.95 eV for As and −1.34 eV for Te, in equilibrium with solid Zr₂AsTe (structure by analogy). That heat depends on how stable solid Zr₂AsTe really is, for which only a predicted structure was used. The higher the heat at saturation, the less dissolves.", "With the As on Te, relaxing moves the nearest atoms: 6 Zr by 0.11 Å inwards. The As stays on the site, and as nearest neighbours has 6 Zr at 2.81 Å. By the cell's stress and the host's bulk modulus, each atom of As would shrink the crystal by 7.6 Å³, or 31% of a mean atom's volume. This state has no moments, and no run started with one on the solute.", "On Zr the As would change the volume by +12.4 Å³, ends 1.27 Å off the site, and has 2 Zr at 2.78 Å and 4 Te at 2.83 Å.", "No site between the atoms was calculated. Each cell was relaxed again after the As had been pushed 0.3 Å off its place, so that no symmetry could hold it. That lowered the cell's energy by 0.81 eV for the lone As on Zr, and the results above are for that form. A lower form may still have been missed. Zero-point motion and the entropy of vibrations are left out.", "Only the neutral solute was calculated. The host's bands only touch or overlap slightly, so the real crystal may have a gap, and a charged solute may then cost less.", "The remaining notes are on the crystal's structure and ground state.", "The ground state's bands, in r²SCAN, touch or overlap only slightly, and that functional can close a real gap."]}, "run_times": {"this_property": ["Choice of a supercell: 4 s on 16 vCPUs (AMD EPYC).", "r²SCAN single point, 3 runs (2 atoms, 15×15×15 k-mesh): 7 to 9 s each on 4 vCPUs (AMD EPYC), summing to 25 s.", "r²SCAN single point, 6 runs (54 atoms): from 65 s (3×3×3 k-mesh, spin-polarised) to 6.3 min (5×5×5 k-mesh, spin-polarised) on 16 vCPUs (AMD EPYC), summing to 16 min.", "r²SCAN relaxation in a fixed cell, 8 runs (54 atoms, 3×3×3 k-mesh): from 33 s (4 steps) to 4.5 min (spin-polarised, 4 steps) on 16 vCPUs (AMD EPYC), summing to 12 min.", "Together these used 7.7 vCPU-hours.", "Its runs, timed or not, include those on the perfect crystal, but not any shared ones behind its elements' energies and its competing phases."]}}